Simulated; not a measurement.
{"formula": "C18H14FNO3S", "space_group": "P-1", "property": "Bader charges", "method": {"name": "r²SCAN+rVV10, with Bader's analysis of the density", "program": "our DFT code", "known_error": "In our tests on over 100 crystals, our DFT code's and VASP's mean charges of an element differed by 0.01 e in the median, and by about 0.3 e at most, in perchlorates, where our DFT code's match a calculation with all the electrons."}, "notes": ["Sites are numbered by element in the order of the structure's list, and are given only where an element's atoms differ by 0.05 e or more.", "A Bader charge is not an oxidation state: in a salt it's usually smaller, and in an alloy it also counts how the atoms share the space.", "Our own script averages the atoms' charges, and gives any maximum of the density on a bond between two like atoms of a non-metal or metalloid to those atoms.", "The remaining notes are on the crystal's structure and ground state.", "In a crystal of molecules, the gap in r²SCAN+rVV10 was typically 35 to 45% narrower than by G₀W₀ in our tests."], "values": {"mean_charges_e": {"C": 0.08, "H": 0.11, "O": -1.32, "N": -1.42, "S": 3.2, "F": -0.69}, "charges_of_unlike_sites_e": {"C1": 0.02, "C2": 0.52, "C3": -0.03, "C4": -0.17, "C5": -0.03, "C6": -0.02, "C7": -0.04, "C8": -0.03, "C9": -0.04, "C10": 0.43, "C11": -0.04, "C12": -0.02, "C13": 0.0, "C14": 0.0, "C15": -0.01, "C16": -0.02, "C17": 0.49, "C18": 0.37, "H1": 0.09, "H2": 0.07, "H3": 0.07, "H4": 0.06, "H5": 0.08, "H6": 0.49, "H7": 0.07, "H8": 0.04, "H9": 0.07, "H10": 0.07, "H11": 0.09, "H12": 0.09, "H13": 0.07, "H14": 0.1, "O1": -1.38, "O2": -1.19, "O3": -1.38}, "mean_basin_volumes_Å3": {"C": 10.9, "H": 6.2, "O": 16.7, "N": 13.3, "S": 5.5, "F": 14.3}}, "structure": {"cell": {"a": 8.081, "b": 9.419, "c": 11.314, "alpha": 102.22, "beta": 108.69, "gamma": 103.03}, "sites": [["C", "2i", 0.0335, 0.4785, 0.1854], ["C", "2i", 0.0666, 0.3513, 0.1241], ["C", "2i", 0.1469, 0.6229, 0.2026], ["C", "2i", 0.2113, 0.3631, 0.0817], ["C", "2i", 0.2095, 0.1689, 0.6391], ["C", "2i", 0.2229, 0.1206, 0.5185], ["C", "2i", 0.2358, 0.3228, 0.6951], ["C", "2i", 0.2285, 0.8153, 0.6943], ["C", "2i", 0.2341, 0.7726, 0.5707], ["C", "2i", 0.2621, 0.2276, 0.4561], ["C", "2i", 0.2741, 0.4287, 0.6307], ["C", "2i", 0.2868, 0.3813, 0.5098], ["C", "2i", 0.2925, 0.638, 0.161], ["C", "2i", 0.3253, 0.5082, 0.1014], ["C", "2i", 0.3897, 0.8614, 0.8056], ["C", "2i", 0.3997, 0.7755, 0.5569], ["C", "2i", 0.4399, 0.1819, 0.3317], ["C", "2i", 0.4444, 0.1381, 0.2066], ["H", "2i", 0.0806, 0.5374, 0.783], ["H", "2i", 0.1191, 0.724, 0.2472], ["H", "2i", 0.0998, 0.8147, 0.7047], ["H", "2i", 0.1083, 0.7363, 0.484], ["H", "2i", 0.18, 0.087, 0.6898], ["H", "2i", 0.1612, 0.0396, 0.1072], ["H", "2i", 0.2041, 0.0016, 0.4732], ["H", "2i", 0.2287, 0.3597, 0.7902], ["H", "2i", 0.2952, 0.5488, 0.6743], ["H", "2i", 0.316, 0.4615, 0.4575], ["H", "2i", 0.3812, 0.75, 0.1739], ["H", "2i", 0.3879, 0.8963, 0.9026], ["H", "2i", 0.4043, 0.7424, 0.4606], ["H", "2i", 0.4382, 0.5193, 0.0689], ["O", "2i", 0.0668, 0.1073, 0.8905], ["O", "2i", 0.2711, 0.179, 0.3341], ["O", "2i", 0.4031, 0.2444, 0.9711], ["N", "2i", 0.2776, 0.09, 0.0945], ["S", "2i", 0.2404, 0.1958, -0.0029], ["F", "2i", 0.045, 0.7884, 0.8968]], "relaxed_in": "r²SCAN+rVV10", "starting_structure": "a measured one from the Crystallography Open Database"}, "ground_state": {"method": "r²SCAN+rVV10", "program": "our DFT code", "energy_above_hull_meV_per_atom": 268, "magnetic_order": "none"}, "notes_on_the_results": {"notes": ["The basins leave out 3% of the cell, where the density is under 0.001 electrons per bohr³."]}, "run_times": {"this_property": ["Our DFT code, r²SCAN+rVV10 single point with Bader charges (76 atoms, 60 k-points): 95 s on 16 vCPUs (Intel Xeon)."]}}